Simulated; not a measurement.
{"title": "Dissociative adsorption, on bare TiN(100): MeOH dissociates at a bond to H", "sort": "dissociative adsorption", "process": "Steps of this sort occur in chemical vapour and atomic layer deposition. These molecules and this surface are one of many combinations that were calculated for comparison, and need not be a working process.", "equation": "MeOH → OMe* + H*", "notation": "A star marks what is bound to the surface.", "surface": "bare TiN(100)", "molecules": ["MeOH, methanol"], "series": [{"series": "on several surfaces: MeOH dissociates at a bond to H", "what_changes": "the surface", "here": "bare TiN(100)"}, {"series": "on bare TiN(100): HY dissociates at a bond to H", "what_changes": "the molecule HY", "here": "MeOH"}], "method": {"slab": "The slab was cut from the bulk crystal, with 4 atomic layers. The lowest 2 are held at the bulk's places. The cell has r²SCAN+rVV10's own lattice constants. For this record DFT relaxed all but the 52 held atoms of the slab's 104 (Ti₅₂N₅₂), in a periodic cell of 10.77 by 10.77 Å at 90° (1.16 nm²) that is 22.5 Å high.", "dft": "Plane-wave PAW DFT in our DFT code, with a cutoff of 540 eV (around which the plane waves fade out), a 3×3 mesh of k-points centred on Γ, Gaussian smearing of 0.2 eV and a dipole correction. Each gas is one molecule in a box, at the same cutoff. Structures were converged on r²SCAN+rVV10's own forces, to 0.03 eV/Å unless a doubt says otherwise, by our optimiser, in which a learned potential only chooses the next point. Each energy is then a single point with a search for lower electronic states, magnetic ones included. The values in rev-vdW-DF2 and RPBE are such single points on r²SCAN+rVV10's structures, and not those methods' own minima or saddles. RPBE has no dispersion term, so can put a state that dispersion binds, as it does a large adsorbed molecule, far too high.", "search": "Paths were searched with the potential PET-MAD (PET-MAD-S 1.6, learned from r²SCAN without spin), with D3(BJ) added. From 3 choices of reacting atoms it relaxed 194 poses with the bonds half made, tried to climb from 30 of them to saddles, and drove the bonds from 20 other starts, and found 50 paths, repeats included. The choices were of these sorts: with the molecule's H brought to an N atom bonded to five Ti, and its O to a Ti atom bonded to five N; over one Ti atom; with the molecule's H brought to a Ti atom bonded to five N, and its O to a Ti atom bonded to five N. A second learned potential made 140 further searches for saddles and relaxed 200 poses of the adsorbed gas. The path that is given began as the second potential's proposal. 5 of the lowest paths were then tried in DFT. The record gives one that runs downhill from the gas if there is one, and otherwise the lowest, preferring those without side reactions. Each saddle has a negative curvature in DFT, and was followed down on both sides. A lower path, or another reaction altogether, may exist. Any barrier between the gas and the path's start wasn't searched for in DFT.", "zero_point_terms": "They are harmonic, from the vibrations of 16 atoms at and around the reacting bonds, with all the others held. Each is for r²SCAN+rVV10's own states, and needn't suit a method whose value is between others.", "warnings": "The optimiser's points go through the program's interface for dynamics, which can warn of a trajectory's energy whenever the search jumps to an unrelated structure. A real change of electronic state at a given structure shows against its single point, and is then listed as a doubt."}, "known_errors": ["This sort of step missed our check against measurements. Against 10 barriers from the gas to the dissociation of H₂, CH₄ and NH₃ on elemental metals, derived from experiments, r²SCAN+rVV10 was off by 0.34 eV on average (55% of their mean size), and too low in 9. Of 24 differences over 0.3 eV between those cases, r²SCAN+rVV10 had the right sign in 24, and was off by 0.26 eV (35%) on average. Most of the references are for a rigid face, where ours relaxes. That of H₂ on Ru is on the way in from the gas, where ours is a later saddle. No precursor was checked.", "In 97 random steps of this kind, searched with one potential, a second search with twice the tries found a path more than 0.1 eV lower, or one with no barrier, in 16, where barriers averaged 0.9 eV. Three slower ones hadn't ended, and neither search can find a mechanism that wasn't among its routes.", "On our structures, mostly of non-metals, VASP's single points repeated 133 of r²SCAN+rVV10's barriers to 0.008 eV on average (1% of their mean size), and 159 reaction energies to 0.012 eV (1%). A finer k-mesh moved such values by under 0.01 eV on average (under 1%), and by 0.17 eV at most.", "Reactions weren't tested so.", "Energies are electronic ones, extrapolated to no smearing, with no zero-point, thermal or entropy terms and no spin–orbit coupling. They hold for this slab and coverage, and the slab's size wasn't varied for this case."], "doubts": ["Some of these results are doubtful; see the notes after them."], "reacting_bonds": {"site_and_mechanism": "with the molecule's H brought to an N atom bonded to five Ti, and its O to a Ti atom bonded to five N (as the search began, since a pair that it drew together doesn't meet on the path)", "bonds_to_break": ["H110–O106"], "pairs_that_the_search_drew_together": ["H110–N100", "O106–Ti90"]}, "outcome": "One saddle was found on the path.", "values": [{"quantity": "barrier", "definition": "The energy of the saddle less that of the path's start.", "eV": {"r²SCAN+rVV10": 0.37, "rev-vdW-DF2": 0.39, "RPBE": 0.46}, "agreement": "The slab's 2 methods with dispersion span 0.02 eV, or 5% of r²SCAN+rVV10's value.", "zero_point_term_to_add_eV": {"r²SCAN+rVV10": -0.16}}, {"quantity": "saddle's energy from the gas", "definition": "The energy of the saddle less that of the reactants apart. It's negative where the saddle lies below the gas's level.", "eV": {"rev-vdW-DF2": -0.34, "RPBE": 0.33}, "zero_point_term_to_add_eV": {"r²SCAN+rVV10": -0.1}}, {"quantity": "reverse barrier", "definition": "The energy of the saddle less that of the path's end.", "eV": {"r²SCAN+rVV10": 0.33, "rev-vdW-DF2": 0.29, "RPBE": 0.33}, "agreement": "The slab's 2 methods with dispersion span 0.04 eV, or 12% of r²SCAN+rVV10's value.", "zero_point_term_to_add_eV": {"r²SCAN+rVV10": -0.09}}, {"quantity": "adsorption energy", "definition": "The energy of the path's start less that of the reactants apart. It's negative where the gas binds, before it reacts. Only places near the reacting sites were searched.", "eV": {"r²SCAN+rVV10": -0.84, "rev-vdW-DF2": -0.73, "RPBE": -0.13}, "agreement": "The slab's 2 methods with dispersion agree on the sign, and span 0.11 eV, or 13% of r²SCAN+rVV10's value. RPBE, without dispersion, has the same sign as r²SCAN+rVV10.", "zero_point_term_to_add_eV": {"r²SCAN+rVV10": 0.06}}, {"quantity": "reaction energy", "definition": "The energy of the path's end less that of the reactants apart. It's negative where the step releases energy. The product is the minimum in which this path ends, and may not be the lowest.", "eV": {"r²SCAN+rVV10": -0.8, "rev-vdW-DF2": -0.62, "RPBE": 0.0}, "agreement": "The slab's 2 methods with dispersion agree on the sign, and span 0.18 eV, or 23% of r²SCAN+rVV10's value.", "zero_point_term_to_add_eV": {"r²SCAN+rVV10": -0.01}}, {"quantity": "reaction energy to the lowest product found", "definition": "The same equation's energy, to the lowest product of a separate search over sites and conformers, which a learned potential proposed and DFT relaxed. No path to that product was calculated. This case's series take this value. Its route or site, before it relaxed: with the molecule's H brought to a Ti atom bonded to five N, and its O to a Ti atom bonded to five N. In it Ti82 is bonded to H110, N103, N94, N104, N95 and N69; Ti86 is bonded to N73, N95, N94, N99 and N93; O106 is bonded to C105 and Ti87; H110 is bonded to Ti82.", "eV": {"r²SCAN+rVV10": -1.29, "rev-vdW-DF2": -0.94, "RPBE": -0.41}, "agreement": "The slab's 2 methods with dispersion agree on the sign, and span 0.35 eV, or 27% of r²SCAN+rVV10's value. RPBE, without dispersion, has the same sign as r²SCAN+rVV10."}], "rate_constants": {"about": "log₁₀ of rates in s⁻¹ over one saddle at one site, by harmonic transition-state theory. Each takes its method's energies, and r²SCAN+rVV10's quantum vibrations of the atoms that the zero-point terms cover, with those under 50 cm⁻¹ raised to that. The spread is that of the methods with dispersion. It isn't the whole error, since tunnelling, other paths, anharmonic motion and the other atoms' entropy are left out. None is given where a barrier is too low for the theory, or from a molecule that the method binds by under 3kT. They haven't been checked against measurements, and aren't rates of growth or etching.", "tables": [{"of": "From the gas over the saddle. It's for a free site and an ideal gas at 1 Torr, and holds while adsorbed molecules mostly desorb again. None is given where they would mostly fill the site.", "rates": [{"celsius": 300, "log10_per_second": {"r²SCAN+rVV10": null, "rev-vdW-DF2": 4.9, "RPBE": -1.0}}, {"celsius": 400, "log10_per_second": {"r²SCAN+rVV10": null, "rev-vdW-DF2": 4.4, "RPBE": -0.6}}]}, {"of": "From the path's start over the saddle. The molecule can desorb instead, so this doesn't rank gases by how readily they react.", "rates": [{"celsius": 100, "log10_per_second": {"r²SCAN+rVV10": 9.5, "rev-vdW-DF2": 9.2, "RPBE": null}, "spread_in_decades": 0.3}, {"celsius": 200, "log10_per_second": {"r²SCAN+rVV10": 10.1, "rev-vdW-DF2": 9.9, "RPBE": null}, "spread_in_decades": 0.2}, {"celsius": 300, "log10_per_second": {"r²SCAN+rVV10": 10.5, "rev-vdW-DF2": 10.3, "RPBE": null}, "spread_in_decades": 0.2}, {"celsius": 400, "log10_per_second": {"r²SCAN+rVV10": 10.8, "rev-vdW-DF2": 10.7, "RPBE": null}, "spread_in_decades": 0.1}]}, {"of": "Backwards from the path's end over the saddle.", "rates": [{"celsius": 100, "log10_per_second": {"r²SCAN+rVV10": 9.1, "rev-vdW-DF2": 9.7, "RPBE": 9.1}, "spread_in_decades": 0.6}, {"celsius": 200, "log10_per_second": {"r²SCAN+rVV10": 9.8, "rev-vdW-DF2": 10.2, "RPBE": 9.8}, "spread_in_decades": 0.4}, {"celsius": 300, "log10_per_second": {"r²SCAN+rVV10": 10.2, "rev-vdW-DF2": 10.6, "RPBE": 10.2}, "spread_in_decades": 0.4}, {"celsius": 400, "log10_per_second": {"r²SCAN+rVV10": 10.5, "rev-vdW-DF2": 10.9, "RPBE": 10.5}, "spread_in_decades": 0.4}]}]}, "notes": ["rev-vdW-DF2's values are less sure, since the program warned of the path's start, the saddle and the path's end (density in vacuum).", "RPBE's values are less sure, since the program warned of the path's start, the saddle and the path's end (density in vacuum)."], "states": {"about": "All of these are r²SCAN+rVV10's, unless a key names another method. An atom's number is its place in the cell, and a bonded neighbour is any atom within about 1.3 times the sum of the covalent radii, which at a saddle can be a mere contact. Energies count from the surface before the step, with any arriving gas far away. An imaginary wavenumber is from DFT's curvature along a direction that the optimiser's model gave, so its size is a lower limit. Stiff vibrations are the harmonic ones above 1300 cm⁻¹, of the atoms around the reacting bonds alone. Where a molecule has no bound empty level, its LUMO is a state of its box. A d band's centre is taken from 10 eV below the Fermi level to 5 eV above. The dipole is the whole cell's, and is positive where its positive end is on top.", "in_order": [{"state": "the surface before the step", "is": "a minimum", "bonded_neighbours_Å": {"Ti90": "N77 2.00, N99 2.12, N100 2.12, N98 2.12, N103 2.12", "N100": "Ti87 2.12, Ti88 2.12, Ti91 2.12, Ti90 2.12, Ti65 2.16"}, "bader_charges_e": {"Ti90": 1.84, "N100": -1.78}, "work_function_eV": 2.79, "d_band_centres_from_the_fermi_level_eV": {"Ti90": 0.6}, "dipole_e_Å": -0.14}, {"state": "the arriving gas", "is": "a molecule of CH₄O", "lengths_Å": {"H110–O106": 0.96}, "stiff_vibrations_per_cm": [1376, 1474, 1495, 1508, 2990, 3036, 3114, 3831], "bonded_neighbours_Å": {"O106": "H110 0.96, C105 1.42", "H110": "O106 0.96"}, "bader_charges_e": {"O106": -1.11, "H110": 0.56}, "homo_lumo_gap_eV": {"r²SCAN+rVV10": 6.43}}, {"state": "the path's start", "is": "a minimum", "energy_eV": -0.84, "lengths_Å": {"H110–O106": 0.97, "H110–N100": 2.4, "O106–Ti90": 3.68}, "stiff_vibrations_per_cm": [1348, 1460, 1487, 1498, 3012, 3084, 3122, 3693], "bonded_neighbours_Å": {"Ti90": "N77 1.99, N98 2.11, N99 2.12, N103 2.12, N100 2.13", "N100": "Ti87 2.12, Ti90 2.13, Ti88 2.13, Ti91 2.14, Ti65 2.17", "O106": "H110 0.97, C105 1.43, Ti91 2.25", "H110": "O106 0.97"}, "bader_charges_e": {"Ti90": 1.83, "N100": -1.79, "O106": -1.17, "H110": 0.59, "sum over the atoms from the gas": -0.02}, "work_function_eV": 2.37, "dipole_e_Å": 0.13, "other_bonds_since_the_reactants": "Ti91–O106 formed"}, {"state": "the saddle", "is": "a saddle", "lengths_Å": {"H110–O106": 1.26, "H110–N100": 1.26, "O106–Ti90": 3.35}, "imaginary_wavenumber_per_cm": 1059, "stiff_vibrations_per_cm": [1456, 1475, 1489, 1534, 2858, 2990, 3032], "bonded_neighbours_Å": {"Ti90": "N77 1.99, N98 2.06, N99 2.11, N103 2.13, N100 2.18", "N100": "H110 1.26, Ti87 2.13, Ti88 2.18, Ti90 2.18, Ti65 2.21, Ti91 2.29", "O106": "C105 1.40, Ti91 2.11", "H110": "N100 1.26, Ti91 2.09"}, "bader_charges_e": {"Ti90": 1.84, "N100": -1.78, "O106": -1.2, "H110": 0.52, "sum over the atoms from the gas": -0.16}, "work_function_eV": 2.88, "dipole_e_Å": -0.21, "other_bonds_since_the_reactants": "Ti91–O106 formed"}, {"state": "the path's end", "is": "a minimum", "energy_eV": -0.8, "lengths_Å": {"H110–O106": 2.13, "H110–N100": 1.03, "O106–Ti90": 3.77}, "stiff_vibrations_per_cm": [1455, 1478, 1484, 2909, 2944, 3012, 3287], "bonded_neighbours_Å": {"Ti90": "N77 1.99, N98 2.03, N99 2.11, N103 2.13, N100 2.22", "N100": "H110 1.03, Ti87 2.18, Ti90 2.22, Ti88 2.23, Ti91 2.30, Ti65 2.31", "O106": "C105 1.39, Ti91 1.89", "H110": "N100 1.03"}, "bader_charges_e": {"Ti90": 1.83, "N100": -1.7, "O106": -1.19, "H110": 0.39, "sum over the atoms from the gas": -0.26}, "work_function_eV": 2.92, "dipole_e_Å": -0.24, "other_bonds_since_the_reactants": "Ti91–O106 formed"}]}, "structures": {"about": "Positions in Å of the reacting groups and the atoms that hold them, with the vacuum along +z. The slab is periodic in its plane, so two bonded atoms may be printed a cell apart. The minima and saddles are r²SCAN+rVV10's.", "the path's start": "Ti65 5.40 5.39 10.24; N77 5.80 3.31 10.24; Ti87 3.31 4.97 12.24; Ti88 4.96 7.46 12.23; Ti90 5.80 3.31 12.23; Ti91 7.47 5.80 12.31; N98 6.21 1.24 12.39; N99 3.73 2.90 12.39; N100 5.37 5.38 12.41; N103 7.87 3.71 12.37; C105 7.77 6.79 15.40; O106 7.29 5.74 14.55; H107 7.57 6.54 16.45; H108 8.84 6.85 15.24; H109 7.30 7.74 15.14; H110 6.33 5.68 14.59", "the saddle": "Ti65 5.39 5.38 10.24; N77 5.80 3.31 10.24; Ti87 3.25 4.96 12.24; Ti88 4.95 7.51 12.23; Ti90 5.80 3.26 12.23; Ti91 7.57 5.82 12.35; N98 6.21 1.24 12.40; N99 3.72 2.89 12.39; N100 5.33 5.38 12.45; N103 7.88 3.71 12.35; C105 6.63 6.68 15.22; O106 6.90 5.62 14.34; H107 6.41 6.30 16.22; H108 7.49 7.37 15.28; H109 5.77 7.29 14.89; H110 5.91 5.44 13.56", "the path's end": "Ti65 5.41 5.39 10.21; N77 5.80 3.32 10.24; Ti87 3.22 4.96 12.23; Ti88 4.95 7.55 12.23; Ti90 5.81 3.22 12.23; Ti91 7.59 5.81 12.50; N98 6.22 1.24 12.40; N99 3.72 2.89 12.39; N100 5.33 5.37 12.52; N103 7.87 3.71 12.35; C105 7.95 6.79 15.27; O106 7.43 5.86 14.38; H107 7.75 6.48 16.31; H108 9.04 6.89 15.16; H109 7.50 7.79 15.13; H110 5.52 5.44 13.53"}, "notes_on_the_results": {"doubts": ["The program warned of the electronic state or energy of the lowest product (density in vacuum).", "The program warned of the lowest product in rev-vdW-DF2 (density in vacuum).", "The program warned of the lowest product in RPBE (density in vacuum).", "The program warned of the electronic state or energy of the path's start (density in vacuum).", "The program warned of the electronic state or energy of the saddle (density in vacuum).", "The program warned of the electronic state or energy of the path's end (density in vacuum)."]}, "run_times": ["search for the step's paths with the learned potential PET-MAD and D3(BJ) (110 atoms): 1,399 s on 16 vCPUs (AMD EPYC).", "first guesses at the step's saddles with the learned potential PET-MAD and D3(BJ) (110 atoms): 256 s on 16 vCPUs (AMD EPYC).", "searches for saddles and their ends with a learned potential, and not DFT, 3 runs (110 atoms): 17 to 81 s each on one shared H100.", "turning groups about their bonds, with no energies: 2 s on 4 vCPUs (Intel Xeon).", "relaxations with a learned potential, and not DFT, 2 runs (110 atoms): 20 to 46 s each on one shared H100.", "checks of the proposed structures with the learned potential PET-MAD and D3(BJ), 2 runs (110 atoms): 29 to 103 s each on 8 vCPUs (AMD EPYC).", "r²SCAN+rVV10 relaxation in our DFT code, with the learned potential PET-MAD choosing the steps, 8 runs (104 to 110 atoms): 135 to 459 s each on 16 vCPUs (AMD EPYC, Intel Xeon).", "r²SCAN+rVV10 single point in our DFT code, with a search for lower electronic states, 11 runs (104 to 110 atoms): 676 to 1,482 s each on 16 vCPUs (AMD EPYC, AMD EPYC 9755, Intel Xeon, Intel Xeon Platinum 8488C).", "r²SCAN+rVV10 relaxation of a molecule in our DFT code, with the learned potential PET-MAD choosing the steps (6 atoms): 16 s on 8 vCPUs (AMD EPYC).", "r²SCAN+rVV10 single point of a molecule in our DFT code, with a search for lower electronic states (6 atoms): 18 s on 8 vCPUs (AMD EPYC).", "r²SCAN+rVV10 search for saddles and their ends in our DFT code, with the learned potential PET-MAD choosing the steps (110 atoms): 3,088 s on 16 vCPUs (Intel Xeon).", "search for the lowest product with the learned potential PET-MAD and D3(BJ) (110 atoms): 311 s on 16 vCPUs (AMD EPYC).", "rev-vdW-DF2 single point in our DFT code, with a search for lower electronic states, 2 runs (104 to 110 atoms): 397 to 625 s each on 16 vCPUs (AMD EPYC, Intel Xeon).", "RPBE single point in our DFT code, with a search for lower electronic states, 2 runs (104 to 110 atoms): 427 to 471 s each on 16 vCPUs (AMD EPYC).", "rev-vdW-DF2 single point of a molecule in our DFT code, with a search for lower electronic states (6 atoms): 13 s on 8 vCPUs (AMD EPYC).", "RPBE single point of a molecule in our DFT code, with a search for lower electronic states (6 atoms): 7 s on 8 vCPUs (AMD EPYC).", "rev-vdW-DF2 single points on 3 structures in our DFT code, with a search for lower electronic states (110 atoms): 1,151 s on 16 vCPUs (AMD EPYC).", "RPBE single points on 3 structures in our DFT code, with a search for lower electronic states (110 atoms): 1,979 s on 16 vCPUs (AMD EPYC 9755).", "r²SCAN+rVV10 force constants by finite differences in our DFT code, 4 runs (104 to 110 atoms): 1,888 to 7,585 s each on 16 vCPUs (AMD EPYC, Intel Xeon).", "r²SCAN+rVV10 force constants by finite differences in our DFT code (6 atoms): 66 s on 8 vCPUs (AMD EPYC)."]}